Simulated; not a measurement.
{"property": "capture of carriers at a defect's level", "host": "orthorhombic Si₂N₂O", "formula": "Si2N2O", "space_group": "Cmc2_1", "defect": "O on a site of N", "symbol": "O_N", "level": "(-1/-2)", "method": "Every value is calculated by DFT, and not measured, in our plane-wave PAW DFT code. Each is under its method's name: the screened hybrid HSE06; DD-r²SCAN, which is r²SCAN with a share of 1/ε∞ = 0.311 of unscreened exact exchange; the middle-range hybrid HISS; or plain r²SCAN, whose gap is too narrow. The cell has 160 sites, on r²SCAN's lattice, with one mean-value k-point and smooth cutoffs centred on 510 eV (HSE06 and HISS) and 540 eV (DD-r²SCAN and r²SCAN). Each charge's start came from a search of many sites, shapes and spins in r²SCAN and HSE06, on an earlier build. HSE06 relaxed those starts. To find two states that a downhill path joins, one charge's structure is then given the other charge and relaxed. Each method relaxed both states at those spins, and followed each along the line through the minima, with closed shells kept unpolarised. Lower electronic states were searched for at both minima's structures, and not at the other points. The points take a looser SCF tolerance than the default, which moved a test's energy by under 0.2 meV. Where the carrier leaves its orbital on the defect, the difference of the two curves is extended as a straight line. Levels have Kumagai and Oba's correction (Phys. Rev. B 89, 195205), and count from that method's own band edges. The ions beyond the cell are added, as a second vibration that a point charge displaces, to the relaxation energies, Huang–Rhys factors, light, barriers and cross-sections. Cross-sections follow Alkauskas, Yan and Van de Walle (Phys. Rev. B 90, 075202), on each method's anharmonic curves. All take HSE06's electron–phonon coupling with the bands within 26 meV of the edge, uncorrected for the cell's charge, and a point charge's Sommerfeld factor at HSE06's harmonic mean mass. That analysis is by our own code. There is no spin–orbit coupling, dispersion term, vibrational entropy or narrowing of the gap by vibrations.", "lab_check": {"result": "This kind missed most of the marks that were set before it was compared with measurements. Only its levels passed. The figures are HSE06's, mostly for Si, Ge and GaN, and no gate oxide or silicon nitride was checked.", "levels": "Passed in HSE06 and DD-r²SCAN, and missed in the other two. 55 of 57 were found, and missed by 0.13 eV on average (10% of the gap), and by up to 0.67. DD-r²SCAN's missed by 0.13, HISS's by 0.18 and r²SCAN's by 0.28. Differences within a host missed by 0.14 eV, which is 90% of their mean size, though those over 0.2 eV had the right sign in 93% of pairs. The only three in oxides (Ga₂O₃ and ZnO) were all about 0.4 eV too shallow (34 to 71% of their depth). HSE06's gaps of GaN and AlN are 8% too narrow, and the other hybrids' 5 to 16% too wide. Oxides' gaps may be further off.", "relaxation_energies": "Missed. 20 were too large by 0.17 eV on average (53% of the measured mean), as an offset and not a factor, and the other hybrids' were larger still. In GaN about 0.07 eV of that comes from how the measured ones are defined. Changes within a host were good to 28%, and those over 0.1 eV had the right sign in 96% of pairs. Ten phonon energies were 37% too low, largely as they leave out the ions beyond the cell.", "light": "Missed. All 16 energies were too low, by 0.45 eV on average (17%; DD-r²SCAN's missed by 12% and HISS's by 11%) and by up to 1.3 in ZnO, though changes over 0.2 eV within a host all had the right sign. Ten widths in GaN were within 11% on average, but their order was unreliable.", "cross_sections": "Missed badly. 30 of 44 got a value. The 16 that release under three times their relaxation energy were off by a median factor of 10, and by up to 10⁵. The other 14 were off by a median factor of about 6,000, and by up to 10¹⁰ or more, nearly all too low, as were all 7 at attractive centres.", "barriers": "Missed. The cross-sections' own had a value for only 11, which missed by 0.02 eV on average, or as much as their size. Of the 16 classical barriers on the curves, 8 were under 0.1 eV, and the rest were 0.12 to 2.3 eV. So a high barrier or a small cross-section here doesn't show that the real capture is slow."}, "known_error": "A random sample, of 69 levels of 25 defects, was repeated in HSE06 in a cell about twice as large, at one k-point. In gaps over 2 eV the levels moved by 0.3% of the gap on average, the relaxation energies by 1.5% of their mean and the barriers by 5% of theirs. In narrower gaps those were 1.3%, 7% and 27%, the last mostly in a few cases. Cross-sections typically moved under twofold, but at worst by over 10⁵ (in Ge). By the later, fuller set of those repeats, about one in nine distances between the minima, and one in seven Huang–Rhys factors, moved by 10% or more. Searching 26 crossings in all coordinates changed their barriers by about 20% of their mean, and lowered 5 by over 0.1 eV. In a small cell, VASP's HSE06 repeated 172 sums of the two relaxation energies to 0.3% of their mean in the wider gaps, and to 0.5% in the narrower. In one more it ended in another electronic state, and was 55% higher. A barrier that rests on an extended curve is rough. Searching 61 defects again, with three times the random moves, found a lower state at 7 of their 183 stable charges (4%).", "definitions": "Q is the mass-weighted distance along the straight line from the higher charge's minimum (x = 0) to the lower's (x = 1). A charge's relaxation energy is its energy at the other's structure above its own minimum. Its phonon energy is from the cell's curvature along Q about that minimum, and its Huang–Rhys factor counts the phonons in its relaxation. A barrier on the curves is the least classical energy at which the two states meet, with the carrier at its band's edge. Tunnelling or a crossing off the line can make a real activation energy far lower, and a repulsive centre's field adds to it. Marcus's is (released − λ)²/4λ, for the mean relaxation energy λ, where the two are within twofold. A capture is inverted if it releases more than the final charge's relaxation energy. Light's energies are vertical ones, between the level and that band's edge. They're given where they lie in the gap and both charges keep the carrier on the defect, and don't show that it glows. A width is at half height, for a Gaussian. It takes one vibration along the line for all those in the cell, and so is narrower than they would give wherever soft and stiff ones both take part. A cross-section is for direct capture by many phonons alone, into one final structure, and is the coefficient over √(3kT/m), with the density-of-states mass. It leaves out capture through excited or hydrogen-like states, other vibrations, Auger capture and light, so a real one can be far larger. The carrier is taken to be in its band, though many oxides trap holes by themselves. A host's atom between the sites, with an empty site beside it, has sometimes just swung aside by about 1 Å, with its bonds whole. A small v is a vacancy.", "notes_with_values_in_HSE06_unless_they_name_another_method": ["Some of these results are doubtful; see the notes after them."], "band_gap_eV": {"HSE06": 6.6, "DD-r²SCAN": 8.05, "HISS": 7.43, "r²SCAN": 5.63}, "level_above_valence_band_eV": {"HSE06": 5.92, "DD-r²SCAN": 6.91, "HISS": 6.64, "r²SCAN": 5.21}, "distance_between_the_minima_u½Å": {"HSE06": 4.82, "DD-r²SCAN": 4.83, "HISS": 4.87, "r²SCAN": 4.95}, "longest_move_of_an_atom_Å": {"HSE06": 0.46, "DD-r²SCAN": 0.47, "HISS": 0.47, "r²SCAN": 0.48}, "part_of_each_relaxation_energy_from_ions_beyond_the_cell_eV": 0.24, "states": [{"charge": -1, "net_spin_μB": 0, "structure_in_HSE06": "One O lies between the sites, with 2 Si at 1.62 to 1.74 Å. A 3-fold site of N is empty, 1.03 Å from the O. Of the host's other atoms, these have drawn together: Si–Si from 2.94 to 2.44 Å.", "relaxation_energy_eV": {"HSE06": 1.8, "DD-r²SCAN": 1.94, "HISS": 1.99, "r²SCAN": 1.75}, "phonon_energy_meV": {"HSE06": 29, "DD-r²SCAN": 31, "HISS": 31, "r²SCAN": 29}, "Huang_Rhys_factor": {"HSE06": 55.0, "DD-r²SCAN": 57.0, "HISS": 59.0, "r²SCAN": 53.0}}, {"charge": -2, "net_spin_μB": 1, "structure_in_HSE06": "One O lies between the sites, with 3 Si at 1.75 to 1.88 Å and 1 N at 2.29 Å. A 3-fold site of N is empty, 1.36 Å from the O.", "relaxation_is_a_rough_one_from_an_extended_curve_in": "HSE06, DD-r²SCAN, HISS and r²SCAN", "relaxation_energy_eV": {"HSE06": 2.07, "DD-r²SCAN": 2.22, "HISS": 2.2, "r²SCAN": 2.03}, "phonon_energy_meV": {"HSE06": 32, "DD-r²SCAN": 33, "HISS": 33, "r²SCAN": 32}, "Huang_Rhys_factor": {"HSE06": 59.0, "DD-r²SCAN": 63.0, "HISS": 62.0, "r²SCAN": 59.0}}], "electron_capture": {"reaction": "O_N(-1) + e⁻ → O_N(-2)", "centre": "repulsive", "energy_released_eV": {"HSE06": 0.67, "DD-r²SCAN": 1.14, "HISS": 0.79, "r²SCAN": 0.42}, "Marcus's_barrier_eV": {"HSE06": 0.2, "DD-r²SCAN": 0.11, "HISS": 0.2, "r²SCAN": 0.29}, "absorbed_light_that_frees_the_carrier_eV": {"HSE06": 2.47, "DD-r²SCAN": 3.08, "HISS": 2.78, "r²SCAN": 2.17}, "direct_multiphonon_cross_section_at_300_K_cm²": {"HSE06": 4.7e-22, "DD-r²SCAN": 4.9e-20, "HISS": 5.3e-22, "r²SCAN": 7.2e-24}, "its_range_among_the_hybrids_in_decades": 2.0, "in_HSE06": {"coupling_eV_per_u½Å": 0.041, "coupling_taken_at": "O_N(-2)", "Sommerfeld_factor_at_300_K": 0.00042, "coefficient_at_300_K_cm³_per_s": 8.2e-15, "cross_section_cm²": {"150 K": "under 1e-24", "450 K": 2.3e-20}, "its_activation_energy_near_300_K_eV": 0.28}}, "hole_capture": {"reaction": "O_N(-2) + h⁺ → O_N(-1)", "centre": "attractive", "energy_released_eV": {"HSE06": 5.92, "DD-r²SCAN": 6.91, "HISS": 6.64, "r²SCAN": 5.21}, "barrier_on_the_curves_eV": {"HSE06": "over 2.5", "DD-r²SCAN": "over 2.5", "HISS": "over 2.5", "r²SCAN": "over 2.5"}, "Marcus's_barrier_eV": {"HSE06": 2.06, "DD-r²SCAN": "over 2.5", "HISS": 2.46, "r²SCAN": 1.46}, "emitted_light_eV": {"HSE06": 4.13, "DD-r²SCAN": 4.97, "HISS": 4.65, "r²SCAN": 3.46}, "its_width_at_0_K_eV": {"HSE06": 0.54, "DD-r²SCAN": 0.55, "HISS": 0.55, "r²SCAN": 0.52}, "doubts_on_the_cross_section": "In HSE06 the capture releases over three times its relaxation energy, where one vibration gives far too little, and other routes usually take over. An attractive centre often captures much faster through its hydrogen-like states.", "direct_multiphonon_cross_section_at_300_K_cm²": {"HSE06": "under 1e-24", "DD-r²SCAN": "under 1e-24", "HISS": "under 1e-24", "r²SCAN": "under 1e-24"}, "in_HSE06": {"coupling_eV_per_u½Å": 0.021, "coupling_taken_at": "O_N(-2)", "Sommerfeld_factor_at_300_K": 82.0}}, "agreement_between_methods": {"the_level_lies": {"in the gap's upper half": "HSE06, DD-r²SCAN, HISS and r²SCAN"}, "the_lower_barrier_on_the_curves_is": {"the electron's": "HSE06, DD-r²SCAN, HISS and r²SCAN"}, "the_electron's_capture_is": {"not inverted": "HSE06, DD-r²SCAN, HISS and r²SCAN"}, "the_hole's_capture_is": {"inverted": "HSE06, DD-r²SCAN, HISS and r²SCAN"}, "range_of_λ_among_the_hybrids_as_percent_of_its_mean": 8}, "atoms_in_HSE06": {"orbital_that_takes_the_carrier": "By Löwdin's projections at x = 0.5 and one k-point, which can make like atoms differ, it has 23% on Si2 (mostly p), 21% on Si3 (mostly p), 17% on Si1 (mostly p) and 6% on N2 (mostly s), and 1% on the half of the atoms that is furthest from the defect.", "bonds_and_near_distances_that_change_most_Å_from_-1_to_-2": ["Si2–Si3 3.27 → 2.57", "Si4–O1 2.296 → 1.883", "Si3–Si1 2.444 → 2.582", "Si2–O1 1.622 → 1.754", "Si1–Si2 2.96 → 2.83", "Si2–N1 1.698 → 1.809", "Si4–N3 1.765 → 1.859", "O2–Si2 1.635 → 1.708"], "columns": "atom | place at x = 0, in Å from the defect's middle | move to x = 1, in Å | moments at x = 0 and 1, in μB | Bader charges likewise", "nearest_atoms": ["O1 | -0.20 0.23 -0.41 | -0.33 -0.14 -0.28 | 0.00 0.06 | -1.69 -1.70", "Si1 | -0.13 -1.48 -0.13 | -0.12 -0.13 -0.12 | 0.00 0.24 | 2.97 2.66", "Si2 | 1.12 1.17 -0.56 | -0.18 -0.21 0.29 | 0.00 0.17 | 3.25 2.82", "Si3 | -0.15 -0.36 2.04 | 0.19 0.20 -0.18 | 0.00 0.19 | 1.99 1.95", "Si4 | -0.11 -0.05 -2.69 | -0.07 0.00 0.15 | 0.00 0.00 | 3.23 3.24", "N1 | 0.96 1.26 -2.24 | -0.03 -0.05 0.18 | 0.00 0.00 | -2.40 -2.37", "O2 | 2.61 0.66 -0.11 | 0.00 -0.01 0.03 | 0.00 0.02 | -1.69 -1.69", "N2 | 0.73 1.05 2.77 | 0.01 0.12 0.12 | 0.00 0.04 | -2.37 -2.38", "N3 | 0.21 -0.22 -4.42 | 0.03 -0.02 0.07 | 0.00 0.00 | -2.38 -2.37"]}, "curves_in_HSE06": {"columns": "x | Q in u½Å | the cell's energy in eV above its own minimum, of O_N(-1) | of O_N(-2). Brackets mark a point that the curve leaves out, as one charge's electrons are changing their state there or before it, and a dash one that wasn't obtained.", "points": ["-0.95 | -4.58 | 2.609 | –", "-0.71 | -3.42 | 1.410 | –", "-0.48 | -2.30 | 0.614 | –", "-0.26 | -1.24 | 0.172 | (1.822)", "0.00 | 0.00 | 0.000 | (1.614)", "0.25 | 1.21 | 0.138 | 1.093", "0.50 | 2.41 | 0.491 | 0.535", "0.75 | 3.62 | 0.967 | 0.148", "1.00 | 4.82 | 1.554 | 0.000", "1.25 | 6.03 | 2.378 | 0.208", "1.41 | 6.82 | 3.151 | 0.639", "1.58 | 7.64 | 4.266 | 1.439", "1.75 | 8.43 | 5.743 | 2.643"]}, "host_crystal": {"primitive_cell_Å": ["0.0000 0.0000 4.8559", "4.4423 2.7505 0.0000", "-4.4423 2.7505 0.0000"], "supercell_matrix": [[-2, 2, 1], [-2, -2, -1], [0, -2, 1]], "nearest_image_Å": 13.5, "means_over_directions_in_r²SCAN": {"optical_permittivity": 3.21, "static_permittivity": 5.98, "mean_longitudinal_optical_phonon_meV": 130}, "masses_of_one_band_and_valley_in_HSE06": {"electron": {"density_of_states": 0.46, "harmonic_mean": 0.46}, "hole": {"density_of_states": 2.3, "harmonic_mean": 2.3}}}, "notes_on_the_results": {"notes_with_values_in_HSE06_unless_they_name_another_method": ["This O_N(-1) lies 0.44 eV above the lowest that was found at that charge, and so is metastable. The level between the two charges' lowest states is at 6.36 eV from the valence band's edge.", "O_N(-2) is never the lowest charge (a negative U), by at least 0.20 eV: -1 and -3 are equal at 6.16 eV from the valence band's edge."]}, "run_times": ["HSE06 relaxation and search for lower electronic states in our DFT code, 4 runs (160 atoms): 17 to 34 s each on one H100.", "HSE06 in our DFT code: both charges' relaxations, the points of both curves, and the searches for lower electronic states (160 atoms): 119 s on one H100.", "HSE06 relaxation of the perfect supercell, and band edges in the primitive cell, in our DFT code (160 atoms): 15 s on one H200.", "HSE06 electron–phonon couplings with the band edges in our DFT code (160 atoms): 120 s on one H100.", "DD-r²SCAN in our DFT code: both charges' relaxations, the points of both curves, and the searches for lower electronic states (160 atoms): 205 s on one H100.", "DD-r²SCAN relaxation of the perfect supercell, and band edges in the primitive cell, in our DFT code (160 atoms): 26 s on one H200.", "HISS in our DFT code: both charges' relaxations, the points of both curves, and the searches for lower electronic states (160 atoms): 168 s on one H100.", "HISS relaxation of the perfect supercell, and band edges in the primitive cell, in our DFT code (160 atoms): 36 s on one H200.", "r²SCAN in our DFT code: both charges' relaxations, the points of both curves, and the searches for lower electronic states (160 atoms): 571 s on 32 vCPUs (Intel Xeon).", "r²SCAN relaxation of the perfect supercell, and band edges in the primitive cell, in our DFT code (160 atoms): 18 s on 32 vCPUs (AMD EPYC)."]}